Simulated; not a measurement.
{"formula": "Zr6NiSe2", "space_group": "P-62m", "property": "relaxed structure and formation energy", "method": {"name": "r²SCAN", "program": "dft", "known_error": "On compounds other than oxides and halides in our tests, it missed measured formation enthalpies by 0.06 eV per atom and volumes by 1.6% on average. Its competing phases and elements may have used any of our builds. Put on one zero, their energies agreed within 0.13 meV per atom in nine of ten, but about one magnetic run in fifty ended in another state."}, "notes": ["A learned potential took the relaxation's first steps, and DFT finished it. No distortion of lower symmetry was looked for, except any that an order of spins or orbitals brings, so the crystal may be unstable against one.", "The hull is built from a list of measured and predicted phases of these elements, in the same method. Most of those were relaxed by a learned potential and then loosely by DFT, which in a few left the potential's cell as it was.", "In our tests the cohesive energies of 22 transition metals missed by 0.4 eV per atom on average, and a compound carries its elements' errors in proportion.", "The states at the Fermi level are averaged over about 0.1 eV.", "A label such as Zr1 counts that element's sites, in the structure's order."], "structure": {"cell": {"a": 7.458, "c": 3.634}, "sites": [["Zr", "3f", 0.4151, 0, 0], ["Zr", "3g", 0.7541, 0, 0.5], ["Ni", "1a", 0, 0, 0], ["Se", "2d", "1/3", "2/3", 0.5]], "relaxed_in": "r²SCAN", "before_relaxation": {"source": "a calculated one from the Alexandria database", "space_group": "P-62m", "cell": {"a": 7.502, "c": 3.638}, "sites": [["Zr", "3f", 0.4149, 0, 0], ["Zr", "3g", 0.7528, 0, 0.5], ["Ni", "1a", 0, 0, 0], ["Se", "2d", "1/3", "2/3", 0.5]]}}, "values": {"formation_energy_eV_per_atom": -0.803, "energy_above_hull_meV_per_atom": 14, "cohesive_energy_eV_per_atom": 5.68, "band_gap_eV": 0.0, "states_at_fermi_level_per_eV_per_atom": 0.49, "unenhanced_sommerfeld_coefficient_mJ_per_K2_per_mol_of_atoms": 1.17, "density_g_per_cm3": 7.25, "volume_Å3_per_atom": 19.45, "magnetic_order": "none", "dimensions_of_bonding": 3, "is_polar": false, "nearest_neighbours_Å": {"Zr–Ni": 2.58, "Zr–Se": 2.87}, "neighbours": {"Zr1": "4 Se at 2.89 Å, 1 Ni at 3.10 Å and 8 Zr (2 at 3.11, 4 at 3.25 and 2 at 3.63 Å)", "Zr2": "2 Ni at 2.58 Å (89° apart), 2 Se at 2.87 Å and 10 Zr at 3.11 to 3.63 Å", "Ni": "9 Zr (6 at 2.58 and 3 at 3.10 Å)", "Se": "9 Zr (3 at 2.87 and 6 at 2.89 Å)"}, "shortest_distances_of_other_pairs_Å": {"Ni–Ni": 3.63}, "lowest_mixture_of_other_formulas": [{"formula": "Zr2Se", "space_group": "Pnnm", "share_of_atoms": 0.667, "formation_energy_eV_per_atom": -1.058, "structure_is_from": "the Materials Project"}, {"formula": "Zr2Ni", "space_group": "I4/mcm", "share_of_atoms": 0.333, "formation_energy_eV_per_atom": -0.305, "structure_is_from": "the Materials Project"}], "energy_above_that_mixture_meV_per_atom": 4}, "notes_on_the_results": {"notes": ["Through its 4 Se, Zr1 shares edges with 8 Zr, and corners with 16 Zr (Zr–Se–Zr 69 to 141°). Through its 2 Se, Zr2 shares edges with 2 Zr, and corners with 12 Zr (Zr–Se–Zr 69 to 141°). That count leaves out Ni.", "The formation energy is relative to ω-Zr (lower in r²SCAN than its usual form), ferromagnetic fcc Ni and trigonal Se.", "The crystal lies 14 meV per atom above another structure of this formula, one built by analogy with a form of Zr₆FeSe₂, in space group Pnnm. That structure has a formation energy of −0.817 eV per atom and 20.2 Å³ per atom, and is listed with 36 atoms in its primitive cell. On its own mesh of k-points, that structure's gap is zero in r²SCAN.", "The relaxed crystal is itself among the listed phases, one built by analogy with a form of Zr₆NiTe₂.", "No lower state came from starting with parallel or opposed spins."]}, "run_times": {"relaxation_and_ground_state": ["The learned potential PET-OMat, first guess at the structure, which DFT may not use (9 atoms): 11 s on 4 vCPUs (AMD EPYC).", "r²SCAN single point, 8 runs: from 10 s (9 atoms, 250 k-points, light settings) to 72 s (18 atoms, 5×5×5 k-mesh, spin-polarised, light settings) on 4 vCPUs (AMD EPYC), summing to 3.1 min.", "r²SCAN single point, 2 runs (18 atoms, 180 k-points, spin-polarised, light settings): 29 to 40 s each on 16 vCPUs (AMD EPYC).", "r²SCAN relaxation (9 atoms, 275 k-points, 6 steps): 24 s on 4 vCPUs (AMD EPYC).", "r²SCAN single point with band energies (9 atoms, 297 k-points, bands at 132 k-points): 14 s on 16 vCPUs (AMD EPYC).", "Together these used 37 vCPU-minutes."]}}